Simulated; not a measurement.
{"formula": "YNbRh2Bi2", "space_group": "Pmn2_1", "property": "Raman spectrum", "method": {"name": "harmonic modes at Γ, from force constants, Born charges and Raman tensors by perturbation theory in r²SCAN, with Placzek's formula for a powder's areas at 532 nm and 300 K, off resonance", "program": "The DFT code, with our own scripts for the modes, their symmetries and their areas", "known_error": "In our tests on 40 insulators, half of 110 measured Raman lines were met within 1.4%, and nine in ten within 7%; the line of largest area was the one that is measured strongest in 8 of 10 crystals (whose spectra we took from memory), and no efficiency was set against a measured one."}, "notes": ["Strongest means of largest area. Widths aren't calculated, and a narrow line may stand taller.", "Only a few kinds of bond are examined in naming a mode's motion, so it may also stretch others.", "The vibrations are calculated without spin–orbit coupling, which can shift them with such heavy atoms.", "Stability away from Γ wasn't calculated."], "caution": "Some of these results are doubtful; see the notes after them.", "structure": {"cell": {"a": 4.57, "b": 9.1, "c": 6.447}, "sites": [["Y", "2a", 0, 0.1251, 0], ["Nb", "2a", 0, 0.6208, 0.0246], ["Rh", "2a", 0, 0.3917, 0.2824], ["Rh", "2a", 0, 0.8485, 0.237], ["Bi", "2a", 0, 0.1264, 0.4957], ["Bi", "2a", 0, 0.6258, 0.535]], "relaxed_in": "r²SCAN", "starting_structure": "a calculated one from the Open Quantum Materials Database"}, "values": {"lines_allowed_by_symmetry": 33, "strongest_line_cm-1": 228, "strongest_line_percent_of_area": 18, "strongest_line_efficiency_1e-9_per_cm_per_sr": 4200, "total_efficiency_1e-9_per_cm_per_sr": 23000, "lines": [{"frequency_cm-1": 65, "symmetry": "B2", "area_percent_of_strongest": 1, "kinetic_energy_and_motion": "Bi 63%, Y 18%, Rh 16%"}, {"frequency_cm-1": 66, "symmetry": "A2", "area_percent_of_strongest": 1, "kinetic_energy_and_motion": "Bi 65%, Rh 29%"}, {"frequency_cm-1": 74, "symmetry": "A1", "area_percent_of_strongest": "<1", "kinetic_energy_and_motion": "Bi 70%"}, {"frequency_cm-1": 78, "symmetry": "A1", "area_percent_of_strongest": "<1", "kinetic_energy_and_motion": "Bi 78%"}, {"frequency_cm-1": 79, "symmetry": "B1", "area_percent_of_strongest": 2, "kinetic_energy_and_motion": "Bi 64%, Rh 30%"}, {"frequency_cm-1": 86, "symmetry": "A2", "area_percent_of_strongest": 1, "kinetic_energy_and_motion": "Bi 71%, Rh 20%"}, {"frequency_cm-1": 89, "symmetry": "B2", "area_percent_of_strongest": "<1", "kinetic_energy_and_motion": "Bi 79%"}, {"frequency_cm-1": 105, "symmetry": "B2", "area_percent_of_strongest": 17, "kinetic_energy_and_motion": "Bi 89%"}, {"frequency_cm-1": 108, "symmetry": "A1", "area_percent_of_strongest": 9, "kinetic_energy_and_motion": "Bi 86%"}, {"frequency_cm-1": 123, "symmetry": "A1", "area_percent_of_strongest": 25, "kinetic_energy_and_motion": "Rh 70%, Nb 20%; stretches Rh–Bi"}, {"frequency_cm-1": 127, "symmetry": "B2", "area_percent_of_strongest": 5, "kinetic_energy_and_motion": "Rh 59%, Bi 31%; stretches Rh–Bi"}, {"frequency_cm-1": 133, "symmetry": "B1", "area_percent_of_strongest": 12, "kinetic_energy_and_motion": "Nb 52%, Bi 28%"}, {"frequency_cm-1": 135, "symmetry": "A2", "area_percent_of_strongest": 2, "kinetic_energy_and_motion": "Y 44%, Rh 20%, Nb 19%"}, {"frequency_cm-1": 150, "symmetry": "A1", "area_percent_of_strongest": 15, "kinetic_energy_and_motion": "Rh 36%, Bi 26%, Nb 21%; stretches Rh–Bi"}, {"frequency_cm-1": 151, "symmetry": "A2", "area_percent_of_strongest": "<1", "kinetic_energy_and_motion": "Rh 54%, Nb 29%; stretches Rh–Bi"}, {"frequency_cm-1": 157, "symmetry": "B1", "area_percent_of_strongest": 7, "kinetic_energy_and_motion": "Bi 38%, Y 38%, Rh 18%; stretches Rh–Bi"}, {"frequency_cm-1": 158, "symmetry": "A1", "area_percent_of_strongest": 11, "kinetic_energy_and_motion": "Rh 55%, Y 19%, Bi 17%; stretches Rh–Bi"}, {"frequency_cm-1": 162, "symmetry": "B2", "area_percent_of_strongest": 6, "kinetic_energy_and_motion": "Y 52%, Rh 27%"}, {"frequency_cm-1": 165, "symmetry": "B2", "area_percent_of_strongest": 2, "kinetic_energy_and_motion": "Rh 32%, Bi 30%, Nb 28%; stretches Rh–Bi"}, {"frequency_cm-1": 167, "symmetry": "A1", "area_percent_of_strongest": 10, "kinetic_energy_and_motion": "Y 48%, Rh 22%, Bi 19%"}, {"frequency_cm-1": 176, "symmetry": "B2", "area_percent_of_strongest": 31, "kinetic_energy_and_motion": "Rh 60%, Y 32%; stretches Rh–Bi"}, {"frequency_cm-1": 177, "symmetry": "B1", "area_percent_of_strongest": 33, "kinetic_energy_and_motion": "Rh 58%, Nb 22%; stretches Rh–Bi"}, {"frequency_cm-1": 178, "symmetry": "A2", "area_percent_of_strongest": 2, "kinetic_energy_and_motion": "Nb 42%, Rh 28%, Bi 23%; stretches Rh–Bi"}, {"frequency_cm-1": 181, "symmetry": "A1", "area_percent_of_strongest": 7, "kinetic_energy_and_motion": "Y 60%"}, {"frequency_cm-1": 184, "symmetry": "B2", "area_percent_of_strongest": 25, "kinetic_energy_and_motion": "Rh 57%, Y 18%, Nb 16%; stretches Rh–Bi"}, {"frequency_cm-1": 187, "symmetry": "A1", "area_percent_of_strongest": 46, "kinetic_energy_and_motion": "Rh 45%, Nb 24%, Y 17%; stretches Rh–Bi"}, {"frequency_cm-1": 190, "symmetry": "B2", "area_percent_of_strongest": 13, "kinetic_energy_and_motion": "Y 45%, Rh 39%, Bi 16%"}, {"frequency_cm-1": 195, "symmetry": "A2", "area_percent_of_strongest": 7, "kinetic_energy_and_motion": "Rh 49%, Y 38%; stretches Rh–Bi"}, {"frequency_cm-1": 195, "symmetry": "B1", "area_percent_of_strongest": 68, "kinetic_energy_and_motion": "Rh 60%, Y 31%; stretches Rh–Bi"}, {"frequency_cm-1": 204, "symmetry": "B2", "area_percent_of_strongest": 12, "kinetic_energy_and_motion": "Nb 54%, Rh 28%, Bi 16%"}, {"frequency_cm-1": 204, "symmetry": "A1", "area_percent_of_strongest": 46, "kinetic_energy_and_motion": "Rh 69%, Nb 16%; stretches Rh–Bi"}, {"frequency_cm-1": 228, "symmetry": "A1", "area_percent_of_strongest": 100, "kinetic_energy_and_motion": "Nb 67%, Rh 27%"}, {"frequency_cm-1": 235, "symmetry": "B2", "area_percent_of_strongest": 38, "kinetic_energy_and_motion": "Nb 49%, Rh 44%"}], "optical_modes_by_where_symmetry_allows_them": {"Raman": "6A2", "Raman and infrared": "11A1 + 5B1 + 11B2"}, "mean_electronic_permittivity": 19.26}, "ground_state": {"method": "r²SCAN", "program": "dft", "energy_above_hull_meV_per_atom": 0, "magnetic_order": "none"}, "notes_on_the_results": {"notes": ["The line at 195 cm⁻¹ is 68% as strong as the strongest, so the calculation's error could make them change places.", "In the vibration at 228 cm⁻¹, with the largest move of an atom taken as 0.1 Å, the first-order changes of length include −0.03 to +0.15 Å for Nb–Rh (2.48 to 2.77 Å long, and changing most at 2.48), −0.05 to +0.04 Å for Rh–Bi (2.68 to 3.03 Å long, and changing most at 3.03) and −0.05 to −0.01 Å for Y–Rh (2.86 to 3.03 Å long, and changing most at 3.03).", "For the three strongest lines, the sites with at least 15% of the kinetic energy are: Nb (67%) and Rh2 (18%) in the A1 line at 228 cm⁻¹; Rh2 (58%) and Y (31%) in the B1 line at 195 cm⁻¹; Rh1 (65%) and Nb (16%) in the A1 line at 204 cm⁻¹. An element's sites are numbered in the structure's order.", "With a least direct gap of only 0.93 eV in r²SCAN, the Raman strengths are rough, and in our test a gap of 1.2 eV gave ZnO the wrong strongest line. They grow fast as a gap narrows, so any error in the gap shows in them, and a laser of 2.33 eV that is near the real gap, or above it, gives other strengths, by resonance.", "Polar modes are given at their transverse frequencies, with only the Raman area that is scattered within about 15 cm⁻¹ of those. Their longitudinal and oblique waves scatter at other frequencies, up to 248 cm⁻¹, and are left out of the lines, the total and the shares.", "The remaining notes are on the crystal's structure and ground state.", "Spin–orbit coupling narrows the gap in r²SCAN little, if at all. In our tests on such compounds of Pb, Bi or Po, that gap was typically 20 to 30% narrower than HSE06's, which may itself be too wide."]}, "run_times": {"this_property": ["r²SCAN DFPT Γ-point phonons, permittivity and Born charges with their ground state (12 atoms, 96 k-points, further k-points of its own for the field's response): 3.1 min on 16 vCPUs (Intel Xeon).", "r²SCAN DFPT Raman tensors and χ⁽²⁾ with their ground state (12 atoms, 60 k-points, 192-point k-mesh for the density and further k-points of its own for the field's response): 8.1 min on 16 vCPUs (Intel Xeon).", "Together these used 3.0 vCPU-hours."]}}